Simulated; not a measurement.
{"material": "amorphous Al₂Ba₂O₅ on GaN", "family": "amorphous insulators on GaN and silicon carbide", "design": {"channel": "GaN", "host": "Al", "guest": "Ba", "share": 0.5, "nitrogen": 0}, "what": "one cell of amorphous Al₂Ba₂O₅", "formula": "Al24Ba24O60", "method": "Quenched from the melt with the learned potential PET-MAD, which also gave the vibrations, and relaxed with its cell in r²SCAN (our DFT code). The gap with vibrations is from one snapshot, so its difference from the gap at rest is noisy. A gap is at Γ. It passes over one filled level for every 20 anions, and up to as many empty ones that are spread over fewer than ten atoms. Our DFT code is version 0.2.0, and VASP is version 6.6.1, in our patched build r10. PET-MAD gives forces in two ways, as the gradient of its energy and by a quicker direct prediction, which needn't agree with it. This cell was quenched with the gradient, and the glasses in the method's own check against measurements with the direct forces. The optical permittivity is from r²SCAN in VASP.", "check_against_measurements": {"summary": "Barriers for holes were compared with 18 photoemission values from three groups, mostly of simple oxides on GaN. A change of insulator within one group's values was 0.63 eV off, against 1.03 eV for predicting no change, but among the metal oxides alone it was hardly better than predicting no change. Barriers for electrons failed the same check (1.6 eV off, no better than no change), and oxynitrides, the interface's own dipole and the other properties are unchecked.", "properties": {"barrier for holes": {"bar": "missed, with an error in a change of 0.63 eV, where 0.5 was allowed and predicting no change gives 1.03", "least_change_taken_as_resolved": "0.65 eV"}}, "failed": {"barrier for electrons": "an error in a change of 1.63 eV, against a bar of 0.50 and 1.60 for predicting no change"}}, "known_limit": "Against 12 measured cases on GaN and SiC, ten of this method's conduction edges were within about 0.8 eV, as often high as low. MgO's was about 3 eV too low, and that of an oxide of Al and Ti 1.5 eV too high. So a change in the barrier for electrons between insulators was no better than predicting none.", "caveats": ["By our own rule, a cell is partly crystallised if its cations' strongest Bragg peak is over half a perfect crystal's. Glassy ones have 0.15 to 0.4 of it, and some lie between.", "The hybrid's gaps of these glasses can miss those of real films by about 2 eV either way. Silica's is 9.9 eV against a measured 8.9 (Afanas'ev and Stesmans, 2000), and MgO's barriers on GaN are 2.3 eV for holes and 0.1 for electrons, against a measured 1.2 and 2.8 (Supardan and colleagues, 2019)."], "quench_ps": 13.8, "partly_crystallised": false, "density_g_cm3": 4.356, "optical_permittivity_zz": 3.017, "gap_ev": {"r2scan": 3.667, "hse06": 4.597, "dielectric_dependent_pbe0": 6.049, "dielectric_dependent_pbe0_with_vibrations": 5.733}, "cations": {"Al": {"anions_around": 4.0, "median_bond_angstrom": 1.768}, "Ba": {"anions_around": 5.917, "median_bond_angstrom": 2.749}}, "largest_force_left_ev_angstrom": 0.034, "structure_from_learned_potential": {"lattice_angstrom": [[12.341, 0.0, 0.0], [0.0, 12.341, 0.0], [0.0, 0.0, 12.341]], "sites_fractional": [["O", 0.6531, 0.6565, 0.0391], ["O", 0.3845, 0.535, 0.3894], ["O", 0.8252, 0.2215, 0.5341], ["Ba", 0.4728, 0.6635, 0.9017], ["O", 0.5012, 0.7619, 0.2752], ["O", 0.7696, 0.0892, 0.0435], ["Ba", 0.4886, 0.1532, 0.2212], ["Ba", 0.0212, 0.1194, 0.5925], ["Al", 0.1926, 0.868, 0.6051], ["O", 0.605, 0.2428, 0.0518], ["Al", 0.3154, 0.0335, 0.4339], ["O", 0.088, 0.6613, 0.1028], ["O", 0.3113, 0.6975, 0.0378], ["Ba", 0.6928, 0.591, 0.7301], ["Ba", 0.0833, 0.5955, 0.3246], ["O", 0.4406, 0.339, 0.4918], ["Al", 0.6707, 0.1508, 0.9623], ["Ba", 0.4009, 0.8701, 0.1253], ["O", 0.3517, 0.9248, 0.3423], ["O", 0.8142, 0.6932, 0.8701], ["Al", 0.7874, 0.0217, 0.3428], ["Al", 0.8389, 0.4901, 0.2885], ["Al", 0.701, 0.9753, 0.0927], ["Ba", 0.3711, 0.6616, 0.5728], ["O", 0.9297, 0.1753, 0.7655], ["O", 0.463, 0.865, 0.9065], ["Al", 0.1925, 0.6162, 0.0189], ["O", 0.3751, 0.0612, 0.9105], ["O", 0.715, 0.5203, 0.2168], ["O", 0.9949, 0.148, 0.1736], ["Al", 0.7588, 0.2507, 0.4144], ["O", 0.7273, 0.9575, 0.232], ["O", 0.5283, 0.4603, 0.0829], ["O", 0.8051, 0.1645, 0.3085], ["Ba", 0.8921, 0.4141, 0.571], ["O", 0.523, 0.852, 0.5005], ["Al", 0.0073, 0.7779, 0.1203], ["O", 0.9668, 0.3244, 0.9482], ["O", 0.8748, 0.7235, 0.0908], ["Al", 0.8879, 0.2887, 0.8358], ["O", 0.7562, 0.242, 0.8912], ["O", 0.5658, 0.3796, 0.8733], ["O", 0.7277, 0.8697, 0.0069], ["Ba", 0.7155, 0.116, 0.6758], ["Al", 0.5061, 0.2113, 0.4954], ["Al", 0.4622, 0.8467, 0.3763], ["Al", 0.1683, 0.2432, 0.4163], ["O", 0.5581, 0.0053, 0.0739], ["O", 0.7122, 0.5458, 0.5373], ["O", 0.21, 0.1119, 0.3817], ["Ba", 0.4473, 0.9761, 0.6854], ["O", 0.8657, 0.6035, 0.3749], ["Al", 0.5109, 0.3391, 0.0032], ["Ba", 0.9448, 0.5437, 0.9872], ["O", 0.4351, 0.108, 0.4319], ["O", 0.5276, 0.1828, 0.6318], ["Ba", 0.9895, 0.0831, 0.9741], ["Ba", 0.0829, 0.6341, 0.6818], ["O", 0.6021, 0.0721, 0.8666], ["O", 0.0578, 0.889, 0.0418], ["Ba", 0.8182, 0.2868, 0.1248], ["Ba", 0.7217, 0.7449, 0.2472], ["Al", 0.7676, 0.7378, 0.9955], ["Al", 0.7999, 0.6485, 0.4966], ["O", 0.8844, 0.6805, 0.6074], ["O", 0.2784, 0.8113, 0.7056], ["O", 0.934, 0.0183, 0.3661], ["O", 0.6858, 0.8957, 0.6605], ["O", 0.0255, 0.8037, 0.2602], ["Ba", 0.8615, 0.8457, 0.7489], ["O", 0.9468, 0.4566, 0.2038], ["Al", 0.1469, 0.4079, 0.5879], ["Ba", 0.2225, 0.8515, 0.8936], ["O", 0.0704, 0.4924, 0.5034], ["O", 0.7162, 0.9953, 0.46], ["Ba", 0.1397, 0.9844, 0.2226], ["O", 0.2802, 0.4615, 0.5801], ["O", 0.3217, 0.0751, 0.1314], ["O", 0.2162, 0.4833, 0.0677], ["Ba", 0.1268, 0.3176, 0.1671], ["Ba", 0.1699, 0.3654, 0.8862], ["O", 0.061, 0.9096, 0.6523], ["O", 0.7944, 0.3804, 0.3679], ["Al", 0.6666, 0.8768, 0.5218], ["O", 0.1476, 0.6212, 0.8843], ["Ba", 0.5922, 0.4639, 0.3982], ["O", 0.8064, 0.4039, 0.7825], ["O", 0.4861, 0.5734, 0.7172], ["O", 0.0818, 0.4209, 0.7127], ["O", 0.2436, 0.3506, 0.3566], ["O", 0.7387, 0.7708, 0.458], ["Al", 0.7064, 0.376, 0.8844], ["Al", 0.6591, 0.5223, 0.0856], ["Ba", 0.9756, 0.8327, 0.4541], ["Al", 0.9528, 0.1485, 0.3077], ["O", 0.1626, 0.2693, 0.5558], ["Al", 0.5021, 0.9983, 0.9368], ["O", 0.1757, 0.1797, 0.9831], ["Ba", 0.4355, 0.3654, 0.7058], ["O", 0.0324, 0.2419, 0.3739], ["O", 0.6175, 0.2448, 0.411], ["O", 0.3839, 0.2772, 0.0096], ["Ba", 0.3783, 0.5541, 0.1876], ["Al", 0.3122, 0.1473, 0.0066], ["O", 0.7439, 0.4493, 0.9988], ["Al", 0.3306, 0.4191, 0.4495], ["O", 0.1654, 0.7593, 0.5148], ["O", 0.2733, 0.9783, 0.5575]]}, "structure_after_r2scan": {"lattice_angstrom": [[12.074, -0.735, -0.276], [-0.735, 12.692, -0.23], [-0.276, -0.23, 12.252]], "sites_fractional": [["O", 0.6647, 0.6473, 0.0564], ["O", 0.3802, 0.513, 0.3748], ["O", 0.8259, 0.2363, 0.5436], ["Ba", 0.5025, 0.713, 0.8904], ["O", 0.4904, 0.7652, 0.2493], ["O", 0.7174, 0.0857, 0.0755], ["Ba", 0.4785, 0.1488, 0.2314], ["Ba", 0.9913, 0.1437, 0.6063], ["Al", 0.2087, 0.8267, 0.5827], ["O", 0.5673, 0.2394, 0.0519], ["Al", 0.351, 0.0234, 0.4409], ["O", 0.1242, 0.7252, 0.0315], ["O", 0.3442, 0.6821, 0.0153], ["Ba", 0.6944, 0.5674, 0.7391], ["Ba", 0.1195, 0.568, 0.3483], ["O", 0.4268, 0.3205, 0.4739], ["Al", 0.6413, 0.1519, 0.9789], ["Ba", 0.3274, 0.8411, 0.1421], ["O", 0.4111, 0.9573, 0.3303], ["O", 0.7704, 0.7278, 0.8703], ["Al", 0.7558, 0.0196, 0.3516], ["Al", 0.8435, 0.5032, 0.3062], ["Al", 0.6478, 0.9643, 0.1158], ["Ba", 0.4256, 0.6501, 0.5501], ["O", 0.9022, 0.1735, 0.7862], ["O", 0.4143, 0.8845, 0.8697], ["Al", 0.2064, 0.6224, 0.998], ["O", 0.3286, 0.0542, 0.9683], ["O", 0.7183, 0.5306, 0.2338], ["O", 0.9818, 0.1623, 0.1725], ["Al", 0.7612, 0.2528, 0.4183], ["O", 0.6398, 0.9575, 0.2691], ["O", 0.5279, 0.4483, 0.092], ["O", 0.8067, 0.1564, 0.325], ["Ba", 0.881, 0.4275, 0.5956], ["O", 0.5641, 0.8418, 0.466], ["Al", 0.0335, 0.8116, 0.0865], ["O", 0.9688, 0.3318, 0.9715], ["O", 0.8954, 0.7417, 0.0868], ["Al", 0.8819, 0.288, 0.8587], ["O", 0.7461, 0.2409, 0.9206], ["O", 0.5736, 0.3872, 0.8779], ["O", 0.7098, 0.8581, 0.0677], ["Ba", 0.6979, 0.1315, 0.683], ["Al", 0.5169, 0.2273, 0.5125], ["Al", 0.5198, 0.8774, 0.3359], ["Al", 0.1848, 0.1999, 0.4171], ["O", 0.5068, 0.9746, 0.0796], ["O", 0.6835, 0.5805, 0.524], ["O", 0.275, 0.1114, 0.3717], ["Ba", 0.4651, 0.9331, 0.672], ["O", 0.8788, 0.6176, 0.3933], ["Al", 0.4986, 0.3413, 0.9937], ["Ba", 0.9585, 0.546, 0.0193], ["O", 0.4607, 0.0946, 0.5231], ["O", 0.5814, 0.2781, 0.6356], ["Ba", 0.9475, 0.0813, 0.9746], ["Ba", 0.1114, 0.6147, 0.6701], ["O", 0.56, 0.076, 0.8778], ["O", 0.0466, 0.9204, 0.0003], ["Ba", 0.8237, 0.2918, 0.1463], ["Ba", 0.73, 0.7476, 0.2576], ["Al", 0.7672, 0.7487, 0.0101], ["Al", 0.8117, 0.6589, 0.5123], ["O", 0.8878, 0.6471, 0.637], ["O", 0.3062, 0.7708, 0.6667], ["O", 0.876, 0.9752, 0.2989], ["O", 0.6822, 0.8978, 0.6736], ["O", 0.0994, 0.8541, 0.2154], ["Ba", 0.8795, 0.8295, 0.7309], ["O", 0.9473, 0.4757, 0.2192], ["Al", 0.1414, 0.3779, 0.5727], ["Ba", 0.2001, 0.8679, 0.8595], ["O", 0.0588, 0.4578, 0.4984], ["O", 0.7448, 0.0064, 0.4891], ["Ba", 0.1601, 0.0515, 0.176], ["O", 0.2766, 0.4503, 0.5673], ["O", 0.3142, 0.2091, 0.1403], ["O", 0.1908, 0.5212, 0.0951], ["Ba", 0.1427, 0.3288, 0.1543], ["Ba", 0.1602, 0.3682, 0.8749], ["O", 0.0967, 0.8554, 0.6663], ["O", 0.797, 0.3823, 0.3709], ["Al", 0.6955, 0.8799, 0.5342], ["O", 0.1496, 0.5717, 0.8709], ["Ba", 0.5886, 0.448, 0.3876], ["O", 0.8148, 0.3967, 0.8067], ["O", 0.4935, 0.5787, 0.7235], ["O", 0.0663, 0.368, 0.6923], ["O", 0.2138, 0.3259, 0.3588], ["O", 0.7972, 0.7955, 0.4957], ["Al", 0.7107, 0.3728, 0.9032], ["Al", 0.6641, 0.5177, 0.097], ["Ba", 0.0213, 0.8579, 0.4029], ["Al", 0.9393, 0.1083, 0.2926], ["O", 0.1703, 0.2438, 0.5524], ["Al", 0.4537, 0.0004, 0.9463], ["O", 0.1493, 0.1828, 0.9788], ["Ba", 0.4275, 0.3724, 0.7125], ["O", 0.0527, 0.124, 0.3851], ["O", 0.6146, 0.2354, 0.4058], ["O", 0.3644, 0.2966, 0.9359], ["Ba", 0.4042, 0.573, 0.1777], ["Al", 0.2936, 0.1832, 0.9982], ["O", 0.7534, 0.447, 0.0229], ["Al", 0.3231, 0.4004, 0.4395], ["O", 0.1534, 0.728, 0.4826], ["O", 0.2748, 0.9389, 0.5247]]}, "run_times": ["r²SCAN and HSE06 on the channel's crystal in our DFT code (4 atoms): 11 s on 16 vCPUs (Intel Xeon).", "melt and quench of the insulator on the channel with PET-MAD, 10 runs (285 atoms): 631 to 1,203 s each on 16 vCPUs (AMD EPYC, Intel Xeon).", "r²SCAN relaxation of the stack in our DFT code, 10 runs (375 atoms): 346 to 986 s each on 16 vCPUs (AMD EPYC, Intel Xeon).", "melt, quench and vibrations of the glass with PET-MAD, on its energy's gradient, 6 runs (108 atoms): 2,000 to 3,455 s each on 4 vCPUs (AMD EPYC, Intel Xeon).", "r²SCAN relaxation of the glass in our DFT code, 6 runs (108 atoms): 243 to 555 s each on 16 vCPUs (AMD EPYC, Intel Xeon).", "levels of the glass in our DFT code, once with HSE06 and twice with dielectric-dependent PBE0, 6 runs (108 atoms): 201 to 757 s each on 16 vCPUs (AMD EPYC, Intel Xeon)."]}